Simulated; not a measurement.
{"formula": "Hf2PtAu6", "space_group": "C2/m", "property": "Mössbauer parameters", "of": {"nucleus": "197Au"}, "method": {"name": "r²SCAN", "program": "dft", "known_error": "Those of linear gold(I) were 11 to 38% too small, and those of square-planar gold(III) up to 1.9 mm/s off, most of all where the measured one is near zero."}, "notes": ["Spin–orbit coupling is left out, which can move the gradients at and beside Hf, Pt and Au. In our tests it moved some heavy elements' by next to nothing, and Bi's in Bi₂Se₃ by over half.", "The line was fitted to shifts from −1.47 to +2.45 mm/s, so one outside that range may be further off."], "structure": {"cell": {"a": 13.229, "b": 3.813, "c": 6.994, "beta": 114.3}, "sites": [["Hf", "4i", 0.4414, 0, 0.6829], ["Pt", "2a", 0, 0, 0], ["Au", "4i", 0.1057, 0, 0.6639], ["Au", "4i", 0.2228, 0, 0.3342], ["Au", "4i", 0.3373, 0, 0.0019]], "relaxed_in": "r²SCAN", "starting_structure": "a calculated one from the Alexandria database"}, "values": {"sites": {"Au1": {"isomer_shift_mm_per_s": null, "quadrupole_splitting_mm_per_s": -1.23, "Vzz_1e21_V_per_m2": -10.8, "asymmetry": 0.65, "Vzz_axis": "towards a neighbouring Au"}, "Au2": {"isomer_shift_mm_per_s": null, "quadrupole_splitting_mm_per_s": -1.13, "Vzz_1e21_V_per_m2": -9.94, "asymmetry": 0.68, "Vzz_axis": "along its bonds to Hf and Pt"}, "Au3": {"isomer_shift_mm_per_s": null, "quadrupole_splitting_mm_per_s": 0.49, "Vzz_1e21_V_per_m2": 4.62, "asymmetry": 0.03, "Vzz_axis": "at 27° to its shortest bond (to Hf)"}}}, "ground_state": {"method": "r²SCAN", "program": "dft", "energy_above_hull_meV_per_atom": 100, "magnetic_order": "none"}, "notes_on_the_results": {"notes": ["The parameters are for atoms at rest. Velocities are for the γ ray of 77.3 keV. The splitting has the sign of eQVzz, for the ground level's tabulated quadrupole moment Q of +547 mb (Stone, IAEA, INDC(NDS)-0833, 2021). A site's number counts its element's sites in the structure's order.", "At Au1 the isomer shift comes out as +2.77 mm/s.", "At Au2 the isomer shift comes out as +2.40 mm/s.", "At Au3 the isomer shift comes out as +0.78 mm/s.", "By Löwdin's projections in the DFT code, Au1's d orbitals hold 9.61 electrons, and dxy + dx²−y² − (dxz + dyz)/2 − dz² is −0.01, with z along the axis of Vzz; Au2's d orbitals hold 9.61 electrons, and dxy + dx²−y² − (dxz + dyz)/2 − dz² is +0.04, with z along the axis of Vzz; Au3's d orbitals hold 9.67 electrons, and dxy + dx²−y² − (dxz + dyz)/2 − dz² is +0.04, with z along the axis of Vzz. These counts move charge from anions to cations, so they compare only between sites with like neighbours, and to about 0.03 electron. A positive imbalance makes Vzz more positive, but uneven p orbitals, which aren't counted, often outweigh it.", "The isomer shift is against a source in Pt, from the density at the nucleus by a straight line that is fitted to the measured shifts of 12 sites. It misses those by nearly a fifth of their range, so the shift isn't given as a value."]}, "run_times": {"this_property": ["r²SCAN single point with electric field gradients (9 atoms, 2,916 k-points): 72 s on 16 vCPUs (Intel Xeon).", "r²SCAN single point with electric field gradients on a coarser k-mesh as a check (9 atoms, 1,323 k-points): 59 s on 16 vCPUs (Intel Xeon).", "r²SCAN single point (9 atoms, 560 k-points): 28 s on 16 vCPUs (Intel Xeon).", "Together these used 42 vCPU-minutes."]}}